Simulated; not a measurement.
{"formula": "Al2Se3", "space_group": "Cc", "property": "spin–orbit splittings at the band edges", "method": {"name": "r²SCAN with spin–orbit coupling", "program": "dft", "known_error": "In our tests on 11 semiconductors with no atom heavier than tellurium, r²SCAN's split-off energies were typically 5% under the measured ones (in Carrier and Wei, arXiv:cond-mat/0403409), while its gaps are usually too narrow, and its spin splittings have had only one test against measurement (Sakano et al., arXiv:1205.3005)."}, "notes": ["The bands, and so the gap, were made self-consistent with spin–orbit coupling, with no atom moved.", "Coordinates of k are in the reciprocal axes of the conventional cell.", "The remaining notes are on the crystal's structure and ground state.", "A crystal with this formula and space group has been made, but this one began from another, predicted structure, and needn't have the same arrangement of atoms.", "The gap in r²SCAN+rVV10 is typically 20 to 30% too narrow, by our tests."], "caution": "The crystal's structure or ground state is in some doubt; see the notes after the results.", "values": {"r²SCAN_gap_without_the_coupling_eV": 2.54, "r²SCAN_gap_with_the_coupling_eV": 2.51, "valence_top_at": "near k = (0, 0.08, 0)", "conduction_bottom_at": "zone-boundary point k = (0, 1, 0)", "valence_spin_splitting_meV": 14, "valence_spin_splitting_coefficient_α_eV_Å": 0.18, "conduction_spin_splitting_meV": 0, "conduction_spin_splitting_coefficient_α_eV_Å": "under 0.05"}, "measured": ["Measured: band gap 3.1 eV (α, monoclinic)."], "structure": {"cell": {"a": 6.68, "b": 11.725, "c": 6.656, "beta": 108.64}, "sites": [["Al", "4a", 0, 0.0847, 0], ["Al", "4a", 0.0314, 0.2525, 0.5026], ["Se", "4a", 0.1352, 0.4152, 0.3644], ["Se", "4a", 0.1457, 0.2542, 0.8877], ["Se", "4a", 0.1586, 0.0792, 0.3837]], "relaxed_in": "r²SCAN+rVV10", "starting_structure": "a calculated one from the Alexandria database"}, "ground_state": {"method": "r²SCAN+rVV10", "program": "dft", "energy_above_hull_meV_per_atom": 5, "magnetic_order": "none"}, "notes_on_the_results": {"notes": ["Without the coupling, neither edge is a threefold level that lies clear of the other bands, so no split-off energy is given.", "Spins at the valence edge: the band's two branches lie 14 meV apart. The edge lies 0.045 Å⁻¹ from Γ, where time reversal makes them meet, and 2.5 meV higher than the band there. Near Γ they part by 2αk, with a linear coefficient α of 0.18 eV Å along [0 1 0], 0.06 roughly along [1 0 3], and next to nothing at right angles to both. The spins mix Rashba's pattern with Dresselhaus's. Their component along any one axis makes up at most 90% of their squared length, with each direction of k weighted by its splitting squared. Rashba's pattern makes up 45% of the spins' squared length, with the same weights.", "Spins at the conduction edge: the band's two branches lie within 1 meV of each other. Near the zone-boundary point k = (0, 1, 0) they have no splitting that is linear in k, or one with a coefficient under 0.05 eV Å. The fit gives about 0.027, which is too small to be resolved here.", "The remaining notes are on the crystal's structure and ground state.", "The crystal lies 5 meV per atom above another structure of this formula, one built by analogy with a form of GaCrSe₃, in space group Pnma."]}, "run_times": {"this_property": ["r²SCAN single point, 2 runs (10 atoms): 12 s (36 k-points) and 28 s (180 k-points) on 4 vCPUs (AMD EPYC).", "r²SCAN single point with band energies (10 atoms, 36 k-points, bands at 97 k-points): 10 s on 16 vCPUs (AMD EPYC).", "r²SCAN single point with band energies (10 atoms, 36 k-points, bands at 11 k-points): 12 s on 4 vCPUs (AMD EPYC).", "r²SCAN+SOC single point with band energies (10 atoms, 36 k-points, with a search for the band edges over many further k-points): 31 s on 16 vCPUs (AMD EPYC).", "Together these used 14 vCPU-minutes."]}}